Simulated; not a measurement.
{"material": "amorphous Zn₇₉Al₂₁ oxide", "nominal_atomic_percent": {"Al": 9.98, "O": 52.49, "Zn": 37.53}, "how_its_cells_were_made": "The learned potential PET-MAD-S 1.6 cooled 6 melts of about 100 atoms (starting temperature 2900 to 3500 K) at 63 to 230 K/ps, with its pressure corrected to DFT's, to 45% of their starting temperature, and then to 300 K in a few ps. VASP, in r²SCAN+rVV10 without spin, then relaxed each glass's atoms and volume at 0 K. Springs kept the hot anions from pairing. So fast a quench leaves more disorder than a real glass has, and the composition may really crystallise or unmix.", "cell": "Number 3 of 6. One cell's values scatter about the glass's.", "atoms_in_the_cell": {"Al": 10, "O": 53, "Zn": 38}, "structure": {"method": "A learned potential's quench, last relaxed in r²SCAN+rVV10 by our DFT code.", "cubic_cell_side_angstrom": 10.64, "positions_angstrom": {"Al": [[6.23, 5.74, 3.59], [6.02, 4.16, 8.14], [6.42, 8.62, 3.85], [5.14, 8.59, 6.97], [9.67, 4.79, 0.84], [6.55, 5.3, 0.34], [2.0, 4.93, 0.33], [6.79, 10.22, 0.88], [8.92, 7.59, 4.51], [2.61, 1.22, 7.83]], "O": [[7.47, 5.1, 7.71], [2.1, 5.45, 9.35], [9.98, 3.77, 5.34], [6.02, 2.87, 6.95], [2.48, 0.11, 0.56], [3.89, 7.37, 6.93], [8.24, 5.73, 0.46], [1.57, 10.51, 8.33], [9.11, 9.83, 8.19], [4.3, 9.76, 8.02], [3.18, 1.06, 6.19], [9.68, 3.44, 2.08], [5.98, 5.07, 1.98], [9.49, 6.56, 5.75], [10.1, 6.89, 8.74], [2.36, 6.99, 4.21], [10.17, 7.87, 3.32], [6.63, 8.15, 7.79], [8.99, 2.15, 7.75], [8.23, 9.19, 4.94], [8.03, 9.0, 0.37], [5.13, 7.54, 3.03], [6.71, 0.65, 9.91], [4.71, 5.08, 4.4], [5.31, 9.22, 0.38], [7.27, 4.47, 4.46], [2.26, 9.67, 3.77], [7.37, 1.34, 1.52], [1.44, 2.6, 7.84], [0.99, 8.46, 6.5], [8.17, 1.63, 4.54], [0.54, 5.71, 1.1], [5.57, 6.57, 10.23], [7.36, 7.08, 3.89], [1.74, 5.34, 6.46], [10.1, 0.03, 2.47], [5.19, 1.79, 4.23], [4.46, 2.66, 1.46], [4.41, 4.81, 7.91], [6.53, 0.27, 6.81], [0.2, 8.7, 0.18], [0.1, 0.61, 5.62], [2.82, 7.98, 9.54], [6.3, 3.89, 9.91], [1.72, 3.2, 0.44], [5.26, 9.08, 5.21], [1.91, 1.58, 3.15], [3.85, 1.67, 9.01], [10.1, 1.13, 10.31], [3.21, 5.84, 1.3], [2.01, 4.33, 3.31], [6.63, 9.89, 2.69], [9.88, 4.1, 9.9]], "Zn": [[2.52, 8.72, 7.69], [9.31, 1.49, 1.39], [3.43, 6.02, 5.62], [0.34, 6.65, 7.0], [5.59, 3.52, 5.21], [10.47, 2.35, 6.57], [1.0, 8.35, 4.57], [6.76, 1.09, 3.35], [9.38, 0.1, 4.3], [6.15, 2.34, 0.37], [3.69, 8.41, 3.95], [7.8, 9.4, 6.84], [9.28, 8.46, 9.55], [4.65, 7.34, 1.17], [1.88, 0.63, 4.89], [3.93, 6.43, 8.89], [6.47, 8.23, 9.69], [8.52, 0.88, 9.11], [5.48, 0.74, 8.41], [0.3, 2.67, 9.45], [3.68, 9.65, 10.07], [4.06, 4.48, 2.46], [9.62, 8.85, 1.7], [1.65, 6.21, 2.66], [8.39, 5.0, 6.04], [1.46, 10.52, 2.2], [1.07, 7.17, 9.91], [8.85, 5.39, 8.95], [8.76, 3.36, 3.82], [3.75, 1.85, 3.04], [7.63, 1.86, 6.45], [3.18, 1.94, 0.15], [1.03, 4.51, 4.91], [0.99, 3.03, 2.31], [2.55, 4.23, 7.87], [4.96, 0.51, 5.71], [0.04, 10.04, 7.14], [0.83, 10.39, 10.14]]}}, "density": {"method": "The volume that VASP's r²SCAN+rVV10 gave after the learned potential's quench.", "known_error": "It was 4% from the measured density (root mean square) in 45 oxide glasses and dense films.", "g_per_cm3": 4.97}, "thermal_conductivity": {"method": "Calculated by the harmonic theory of Allen and Feldman, in r²SCAN+rVV10 without spin, by our plane-wave PAW DFT code. That relaxed the cell's atoms again at its volume, to 0.003 eV/Å, and found its force constants by perturbation theory, at 500 eV and Γ. They were interpolated to 4×4×4 wavevectors, with the long-ranged forces of the Born charges. A mode's diffusivity sums its couplings to the others by the heat flux, and we gave that sum's delta function a Gaussian's standard deviation of 1.1 meV, which is four spacings of the lower half of the modes. The modes have Bose–Einstein statistics, and the structure is frozen at every temperature. Anharmonicity, the long free paths of sound waves, any electrons' heat and a film's interfaces are left out.", "known_error": "It usually reads low, and it failed its check on films. For about 55 bulk oxide glasses at room temperature, it gave a median 0.8 of the measured value, and 0.65 to 1.1 for eight in ten. About a quarter of those were measured as diffusivities, which we multiplied by our own heat capacities. For 19 oxide and nitride films the median was 0.8 too, but that range was 0.5 to 1.6, and it predicted the changes between one laboratory's films no better than assuming none. In–Zn and In–Ga–Zn oxides read 0.45 to 0.75, and no oxide of Hf or Zr could be checked. Other temperatures are nearly unchecked, and the cold values can be much lower still, as Si₃N₄'s was at 100 K.", "cautions": ["Some of these results are doubtful; see the notes after them."], "at_300_k_w_per_m_k": 0.788, "along_x_y_and_z_at_300_k_w_per_m_k": [0.829, 0.707, 0.828], "by_temperature_w_per_m_k": {"100 K": 0.461, "150 K": 0.592, "200 K": 0.683, "250 K": 0.745, "300 K": 0.788, "400 K": 0.84, "500 K": 0.869, "600 K": 0.886}, "notes_on_the_results": {"cautions": ["In this cell, the Bragg reflections are near or over our limit for a glass, so there may be some crystalline order."]}}, "dielectric_response": {"method": "Perturbation theory in r²SCAN+rVV10 by our DFT code, on a shifted 2×2×2 mesh, with the ions' part from the harmonic modes at Γ. One soft mode can dominate that part in a cell.", "known_error": "These weren't themselves checked against measurements. In 356 oxide cells both constants were a median 2% above those of a method in VASP, whose static constant erred by about 25% against measured oxides. That one was 1.6 to 1.8 times too high for five of nine films with much La or Zr, and only 0.4 to 0.6 of the four highest measured constants, those of Nb₂O₅, SrTa₂O₆, LaLuO₃ and a bismuth borate.", "electronic_dielectric_constant": 3.76, "static_dielectric_constant": 11.1, "mean_born_charges_e": {"Al": 2.71, "O": -1.98, "Zn": 2.05}}, "notes_on_the_results": {"remarks": ["1 of the 6 melts showed Bragg peaks at first, and ended amorphous only when cooled again, faster."]}, "run_times": ["r²SCAN+rVV10 relaxation, perturbation theory with a field and Allen–Feldman sums in our DFT code (101 atoms): 617 s on 16 vCPUs (AMD EPYC)."]}